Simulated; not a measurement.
{"step": "CH3CH2I* → C2H5* + I*", "covered_by": "O*, 12 in the cell, or 10.7 a nm²", "face": "Mo(110)", "about": "Part of a network of reactions for the thermal atomic layer deposition of Mo on itself. The slab was cut from the crystal at rev-vdW-DF2's lattice (a = 3.149 Å), and is 6.7 Å thick, with its lowest 50% of atoms held. In rev-vdW-DF2's tests of this slab with Cl, CO and an adatom, a finer k-mesh than the energies' moved an energy of adsorption by up to 0.03 eV (1.5%), a wider cell (where the site was the same) by 0.02 eV (0.8%), and more held layers by 0.02 eV (0.9%), where the percentages are of those energies' mean size. ", "method": "Plane-wave PAW DFT in our DFT code. rev-vdW-DF2 made the structures and vibrations, from starts that learned potentials proposed, and r²SCAN+rVV10, optB88-vdW and RPBE are single points on those structures. optB88-vdW is close kin to rev-vdW-DF2, so their agreement shows little. RPBE has no dispersion, so it binds large fragments too weakly, to the slab and to each other. A star marks what is adsorbed. Energies are electronic, with no zero-point energy unless they say so. PET-MAD ran with D3 dispersion. The slab is Mo64, with its lowest 32 atoms held, in a cell of 1.12 nm² by 25 Å, with a dipole correction. Its k-mesh is 2×2 shifted for structures and 3×3 for energies, which are extrapolated from a Gaussian smearing of 0.2 eV. Each energy had a search for lower electronic states. rev-vdW-DF2's also tested for a magnet, and the other methods have spin only where it found one. In a bond or a structure the slab's atoms are marked (s) and the layer's (l), and z is from the slab's highest atom under the layer alone. Atoms count as bonded within 1.22 times the sum of their covalent radii plus 0.1 Å, and hollows of different stacking aren't told apart. Wavenumbers are with the slab held still, so by the reduced mass the stretch of a bond to one of its atoms is too low, by up to about half where that atom is much the lighter. The layer is held still too, so the stretch of a heavy atom's bond to one of its light atoms can be several times too low. The layer's copies are spectators, and whatever the equation names is added to them. Every structure has that same count, which stay whole on the slab but are arranged anew, and its energy is taken against the layer alone, as its own search arranged it, which needn't be the lowest way. What is added can squeeze the spectators into the rest of a small cell, which can cost more than on a wide face at this coverage. Only a metal atom that is added, bare or in a complex, may bond to spectators, and not if one of its ligands is their like. Any other bond to one counts as another species, and so as another step. Whether such a layer would form, or last at a process's temperature, isn't tested here. Each reactant and product is at its lowest found, in a cell of its own with the whole layer.", "the_layer_alone_in_rev-vdW-DF2": {"copies_by_their_bonds": {"O to 3 Mo": 11, "O to 4 Mo": 1}}, "search": "The learned potential PET-MAD began 18 scans and 40 guesses with the bonds half made, tried tops in 112 further arrangements of the spectators, and refined the lowest. DFT tried 3 of its lowest paths, and a lower one may exist. Moves between sites, of the spectators too, are taken to be faster than the step.", "known_errors": ["Against 15 barriers of small molecules on Ru, Rh, Ir and NiAl, derived from measurements (three are those of functionals that match molecular beams, one of them RPBE), the mean absolute error was 0.41 eV (46% of the mean size) in rev-vdW-DF2, 0.50 (55%) in r²SCAN+rVV10, 0.35 (39%) in optB88-vdW and 0.16 (18%) in RPBE. On average rev-vdW-DF2 put the 7 from the gas 0.56 eV (77%) too low, the 5 splittings on the surface 0.29 eV (31%) too low and the 3 recombinations 0.28 eV (22%) too high. In rev-vdW-DF2, 29 differences between them of over 0.2 eV (0.87 on average) were 58% off, and 86% had the right sign. So rev-vdW-DF2 missed our pass mark (0.2 eV and 25%, with differences under 50% off and 85% right in sign). RPBE met it. Trends between faces are barely tested. No measured case had a halogen, a precursor or a large ligand, or was on Mo or a silicide.", "That check is of clean faces. Among spectators only two values were checked, water's binding among O on Ru and CO's barrier to burning among O on Rh (with 0.44 of a layer, against the measured 0.5), and the mean absolute error was 0.18 eV (20% of the mean size) in rev-vdW-DF2, 0.33 (37%) in r²SCAN+rVV10, 0.18 (21%) in optB88-vdW and 0.27 (30%) in RPBE. These are too few for a pass.", "A lower arrangement may exist. A fragment that is no step's reactant has seldom had such a start.", "Of 161 random states and tops on covered faces, a search twice as long from another seed found one lower by over 0.1 eV for 29 (18%), by 1.12 eV at most, and only a higher one for 25. It found one for 1 of the 2 that had none.", "In 14 random cases with no spin in the narrower cells, VASP's r²SCAN+rVV10 gave the saddles' heights over their two ends within 0.008 eV of this program's on average (1.0% of their mean size), and 0.04 eV at worst."], "outcome": "The top is a saddle that was converged on DFT's forces, with a negative curvature along its mode. DFT relaxations from its two sides gave the structures before and after it. Those could stop at 0.05 eV/Å, so either may be a shelf and no true minimum.", "top_above_the_reactants_eV": {"covered": {"r²SCAN+rVV10": 0.77, "optB88-vdW": 0.92, "RPBE": 1.23}, "clean": {"rev-vdW-DF2": 0.25, "r²SCAN+rVV10": 0.24, "optB88-vdW": 0.26, "RPBE": 0.31}}, "top_above_the_free_molecule_eV": {"covered": {"r²SCAN+rVV10": -0.55, "optB88-vdW": -0.35, "RPBE": 0.97, "signs": "differ, but only by RPBE's"}, "clean": {"rev-vdW-DF2": -1.16, "r²SCAN+rVV10": -1.31, "optB88-vdW": -1.15, "RPBE": -0.24}}, "top_above_the_products_eV": {"covered": {"rev-vdW-DF2": 2.28, "r²SCAN+rVV10": 2.35, "optB88-vdW": 2.17, "RPBE": 2.13, "range": "0.22 eV, 10% of their mean size (0.18 eV without RPBE)"}, "clean": {"rev-vdW-DF2": 2.32, "r²SCAN+rVV10": 2.55, "optB88-vdW": 2.22, "RPBE": 2.0}}, "reaction_energy_eV": {"covered": {"rev-vdW-DF2": -1.36, "r²SCAN+rVV10": -1.59, "optB88-vdW": -1.25, "RPBE": -0.9, "range": "0.69 eV, 54% of their mean size (0.34 eV without RPBE)", "signs": "agree"}, "clean": {"rev-vdW-DF2": -2.07, "r²SCAN+rVV10": -2.31, "optB88-vdW": -1.96, "RPBE": -1.69}}, "rise_of_the_top_from_the_clean_face_eV": {"r²SCAN+rVV10": 0.76, "optB88-vdW": 0.8, "RPBE": 1.21, "signs": "agree"}, "rates": {"about": "By transition-state theory, at kT/h over the highest in free energy of the top and the two sides, with no tunnelling, diffusion or count of equivalent paths. Where two fragments meet, a constant is per site, and is to be multiplied by both coverages. The adsorbate's atoms vibrate harmonically on a rigid slab, with imaginary modes and those under 50 cm⁻¹ raised to that, which understates the entropy of what is loosely bound. They leave out the layer's own vibrations and the entropy of its arrangements.", "°C": [200, 300, 400], "forward": {"rev-vdW-DF2_zero_point_change_to_the_top_eV": -0.09, "rev-vdW-DF2_prefactor_over_the_top_at_300_°C_per_s": "8.9e+12", "log10_rate_constant_per_s": {"rev-vdW-DF2": [3.9, 5.5, 6.7], "r²SCAN+rVV10": [5.6, 7.0, 7.9], "optB88-vdW": [4.0, 5.6, 6.8], "RPBE": [0.6, 2.9, 4.4], "range": [5.0, 4.1, 3.5], "range_without_RPBE": [1.7, 1.5, 1.2]}}, "backward": {"rev-vdW-DF2_zero_point_change_to_the_top_eV": -0.04, "rev-vdW-DF2_prefactor_over_the_top_at_300_°C_per_s": "2.9e+13", "log10_rate_constant_per_s": {"rev-vdW-DF2": [-10.5, -6.2, -3.2], "r²SCAN+rVV10": [-11.2, -6.8, -3.8], "optB88-vdW": [-9.2, -5.2, -2.4], "RPBE": [-8.8, -4.9, -2.1], "range": [2.4, 1.9, 1.7], "range_without_RPBE": [2.0, 1.6, 1.4]}}, "from_the_gas": {"about": "Of an ideal gas that is trapped at every collision, and then either leaves or takes this step, on 15 sites a nm². It assumes a free way to where the path begins, which may be a ready hole in the layer, so the real chance may be orders of magnitude lower.", "collisions_per_site_and_s_at_10_Pa": [6500.0, 5900.0, 5400.0], "log10_chance_per_collision_if_the_way_in_is_free": {"rev-vdW-DF2": [-0.6, -0.8], "r²SCAN+rVV10": [0.0, 0.0, 0.0], "optB88-vdW": [-0.1, -0.5], "RPBE": [-13.5, -11.7, -10.3], "range_without_RPBE": [0.6, 0.8]}}}, "in_rev-vdW-DF2": {"apart": {"CH3CH2I*": "I to 3 Mo", "C2H5*": "C to 3 Mo", "I*": "I to 3 Mo"}, "along_the_path": {"before": {"eV_against_the_top_on_the_structures_mesh": -0.41, "parting_C5–I8_Å": 2.26, "bonded": "I to 3 Mo"}, "top": {"eV_against_the_top_on_the_structures_mesh": 0.0, "parting_C5–I8_Å": 2.87, "bonded": "I to 3 Mo"}, "after": {"eV_against_the_top_on_the_structures_mesh": -1.42, "parting_C5–I8_Å": 3.76, "bonded": "C to 2 Mo; I to 3 Mo"}}, "at_the_top": {"bonds_to_the_slab_Å": {"I8–Mo(s)": [2.87, 2.91, 2.98]}, "own_bonds_Å": {"C1–H2": 1.1, "C1–H3": 1.1, "C1–H4": 1.11, "C1–C5": 1.47, "C5–H6": 1.09, "C5–H7": 1.09}, "bader_charge_e": -0.08, "bader_charges_e": {"C1": 0.03, "H2": 0.03, "H3": 0.05, "H4": 0.05, "C5": -0.1, "H6": -0.01, "H7": 0.08, "I8": -0.21}, "work_function_eV": {"the_layer_alone": 5.94, "with_it": 4.95}, "moment_of_the_cell_μB": 0.58, "wavenumbers_cm-1": "149i 8i 59 67 90 110 131 173 197 566 699 810 917 1063 1166 1323 1390 1398 1423 2867 2955 2966 3032 3125", "to_the_nearest_spectators_Å": ["C5–O(l) 3.22", "H3–O(l) 3.23", "I8–O(l) 3.36"], "structure_Å": "C1 0.00 0.00 3.90; H2 -0.41 0.17 4.91; H3 0.16 -1.07 3.73; H4 1.00 0.49 3.91; C5 -0.84 0.62 2.86; H6 -0.88 0.13 1.88; H7 -1.17 1.65 2.94; I8 -3.52 -0.23 2.28; Mo(s) -4.95 -1.21 -0.14; Mo(s) -3.47 1.40 -0.08; Mo(s) -2.28 -1.14 -0.19; O(l) 0.58 2.74 0.91; O(l) 1.75 -2.02 1.09; O(l) -0.95 -2.02 1.06"}}, "notes": ["The top's structure and vibrations were found without spin. Its single point has spin, which lowers it by 0.03 eV in rev-vdW-DF2."], "doubts": ["The barrier to getting through the layer from the gas has no estimate here, and may be what limits this step."], "run_times": ["a search for a fragment's layers with the learned potential PET-MAD (89 atoms): 1,288 s on 16 vCPUs (AMD EPYC).", "anneals by molecular dynamics, and relaxations with a learned potential, and not DFT (76 atoms): 125 s on one shared H100.", "relaxations with a learned potential, and not DFT (76 atoms): 2 s on one shared H100.", "rev-vdW-DF2 relaxation of a slab in our DFT code, 5 runs (76 atoms): 40 to 118 s each on 16 vCPUs (AMD EPYC, Intel Xeon).", "rev-vdW-DF2 single point on a slab in our DFT code, with a search for lower electronic states, 4 runs (76 to 84 atoms): 20 to 516 s each on 16 vCPUs (AMD EPYC).", "a search for a fragment's poses with the learned potential PET-MAD (72 atoms): 280 s on 16 vCPUs (AMD EPYC).", "a search for a step's saddles with the learned potential PET-MAD, 2 runs (72 to 84 atoms): 686 to 1,832 s each on 16 vCPUs (AMD EPYC).", "a search for a fragment's poses among spectators with the learned potential PET-MAD (84 atoms): 215 s on 16 vCPUs (AMD EPYC).", "rev-vdW-DF2 search for a saddle and its ends in our DFT code, with the learned potential PET-MAD choosing the steps (84 atoms): 1,477 s on 16 vCPUs (AMD EPYC).", "r²SCAN+rVV10 single point on a slab in our DFT code, with a search for lower electronic states, 2 runs (76 to 84 atoms): 150 to 1,343 s each on 16 vCPUs (AMD EPYC, Intel Xeon).", "optB88-vdW single point on a slab in our DFT code, with a search for lower electronic states, 2 runs (76 to 84 atoms): 68 to 246 s each on 16 vCPUs (AMD EPYC).", "RPBE single point on a slab in our DFT code, with a search for lower electronic states, 2 runs (76 to 84 atoms): 35 to 678 s each on 16 vCPUs (AMD EPYC, Intel Xeon).", "rev-vdW-DF2 force constants of an adsorbate by finite differences in our DFT code, 2 runs (84 atoms): 822 to 1,422 s each on 16 vCPUs (Intel Xeon)."]}